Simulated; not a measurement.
{"formula": "Pd4Au4In", "space_group": "I4/mmm", "property": "electric field gradients and quadrupole couplings", "method": {"name": "r²SCAN", "program": "our DFT code", "known_error": "These runs use's own PAW data, which differ from the ground state's."}, "notes": ["The gradients are for atoms at rest. Vzz is the tensor's principal value of largest size. A coupling is the size of eQVzz/h, for the isotope's tabulated quadrupole moment Q (Stone, IAEA, INDC(NDS)-0833, 2021).", "Spin–orbit coupling is left out, which can move the gradients at and beside Au and In. In our tests it moved some heavy elements' by next to nothing, and Bi's in Bi₂Se₃ by over half."], "caution": "Some of these results are doubtful; see the notes after them.", "values": {"sites": {"Pd": {"Vzz_1e21_V_per_m2": -3.32, "asymmetry": 0.25, "isotope": "105Pd", "quadrupole_coupling_size_MHz": 53.0, "highest_NQR_line_MHz": 15.7}, "Au": {"Vzz_1e21_V_per_m2": 5.97, "asymmetry": 0.04, "Vzz_axis": "at right angles to c (along its bonds to Au and In)", "isotope": "197Au", "quadrupole_coupling_size_MHz": 78.9, "highest_NQR_line_MHz": 39.5}, "In": {"Vzz_1e21_V_per_m2": -2.96, "asymmetry": 0.0, "isotope": "115In", "quadrupole_coupling_size_MHz": 55.2, "highest_NQR_line_MHz": 9.2}}}, "structure": {"cell": {"a": 8.713, "c": 3.917}, "sites": [["Pd", "8h", 0.3351, 0.3351, 0], ["Au", "8i", 0.3312, 0, 0], ["In", "2a", 0, 0, 0]], "relaxed_in": "r²SCAN", "starting_structure": "a calculated one from the Alexandria database"}, "ground_state": {"method": "r²SCAN", "program": "our DFT code", "energy_above_hull_meV_per_atom": 19, "magnetic_order": "none"}, "notes_on_the_results": {"notes": ["Among the atoms of Au, Vzz lies along 2 different directions.", "By Löwdin's projections in our DFT code, Au's d orbitals hold 9.73 electrons, and dxy + dx²−y² − (dxz + dyz)/2 − dz² is +0.02, with z along the axis of Vzz. These counts move charge from anions to cations, so they compare only between sites with like neighbours, and to about 0.03 electron. A positive imbalance makes Vzz more positive, but uneven p orbitals, which aren't counted, often outweigh it.", "The gradient at Pd is what is left of large parts that cancel. In our repeats of gradients over 0.3 × 10²¹ V/m² that passed our other checks, our DFT code's and VASP's sizes differed by over a quarter at 3 of 36 sites of Pd.", "The gradient at Au is less sure than the known error says. Those of linear gold(I) were 11 to 38% too small, and those of square-planar gold(III) up to 1.9 mm/s off, most of all where the measured one is near zero.", "At Pd and In, a coarser mesh of k-points may change the gradient by up to a quarter, or by 0.04 × 10²¹ V/m² where it is small."]}, "run_times": {"this_property": ["Our DFT code, r²SCAN single point with electric field gradients (9 atoms, 3,000 k-points): 1.8 min on 4 vCPUs (Intel Xeon).", "Our DFT code, r²SCAN single point with electric field gradients on a coarser k-mesh as a check (9 atoms, 1,296 k-points): 27 s on 4 vCPUs (Intel Xeon).", "Our DFT code, r²SCAN single point (9 atoms, 648 k-points): 26 s on 4 vCPUs (AMD EPYC).", "Together these used 11 vCPU-minutes."]}}